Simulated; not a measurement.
{"formula": "YMnO4", "space_group": "I4_1/amd", "property": "effective masses", "method": {"name": "r²SCAN+U without spin–orbit coupling or phonons, as the bare bands' conductivity masses, averaged over each edge's carriers at 300 K", "program": "The DFT code and BoltzTraP2 26.3.1"}, "notes": ["A carrier's mass is the harmonic mean over directions.", "The distance to the next band is the least at one k-point, among the states within 0.1 eV of the edge.", "The moments are held in their order, which a real crystal may have lost at 300 K. Another order, even of nearly the same energy, can halve or double a heavy mass.", "These masses can depend strongly on the U, and with the same U two codes differed by a quarter in one of our tests. Real carriers in such a crystal may hop as small polarons, which are left out.", "Coordinates of k are in the reciprocal axes of the conventional cell.", "The remaining notes are on the crystal's structure and ground state.", "In our tests on oxides, the gap in r²SCAN with a U missed measured ones by 0.5 eV on average, and was about as often too wide as too narrow.", "r²SCAN+U can choose the wrong magnetic order, or give one to a crystal that really has none."], "caution": "Some of these results are doubtful; see the notes after them.", "values": {"electron_mass_mₑ": 4.5, "electron_masses_by_direction_mₑ": {"in the ab plane": 7.6, "along c": 2.5}, "electron_density_of_states_mass_mₑ": 5.2, "effective_density_of_conduction_states_at_300_K_per_cm3": 2.9e+20, "conduction_bottom_at": "Γ", "distance_to_the_next_conduction_band_of_its_spin_eV": 0.55, "hole_mass_mₑ": 4.8, "hole_masses_by_direction_mₑ": {"in the ab plane": 4.8, "along c": 4.9}, "hole_density_of_states_mass_mₑ": 4.2, "effective_density_of_valence_states_at_300_K_per_cm3": 2.2e+20, "valence_top_at": "zone-boundary point k = (1, 0, 0)", "distance_to_the_next_valence_band_of_its_spin_eV": 0.33}, "structure": {"origin_choice": 2, "cell": {"a": 7.105, "c": 6.214}, "sites": [["Y", "4a", 0, 0.75, 0.125], ["Mn", "4b", 0, 0.25, 0.375], ["O", "16h", 0, 0.069, 0.1993]], "relaxed_in": "r²SCAN+U (U = 1.7 eV on Mn)", "starting_structure": "a calculated one from the Alexandria database"}, "ground_state": {"method": "r²SCAN+U", "program": "dft", "energy_above_hull_meV_per_atom": 133, "magnetic_order": "antiferromagnetic"}, "notes_on_the_results": {"notes": ["The gap of these bands, 1.71 eV, is well under HSE06's, 3.10, but HSE06 can overstate the gaps of such compounds, so either may be the nearer.", "The remaining notes are on the crystal's structure and ground state.", "In rougher runs, whose k-points may differ, another magnetic order lies only 1.4 meV per Mn above the one that is given, and has a gap in r²SCAN+U that is about 0.4 eV narrower."], "on_the_method": {"known_error": "We have no test on magnets or on bands as narrow as its electrons' and holes', whose masses depend strongly on the functional and the U, and whose real carriers often hop as small polarons."}}, "run_times": {"this_property": ["r²SCAN+U single point with band energies, 4 runs (12 atoms, 256 k-points, spin-polarised): from 17 s (bands at 40 k-points) to 44 s (bands at 320 k-points) on 16 vCPUs (AMD EPYC), summing to 2.2 min.", "BoltzTraP2, band interpolation and Boltzmann transport (12 atoms, 8 bands, 234 irreducible k-points): 6 s on 4 vCPUs (AMD EPYC).", "Together these used 36 vCPU-minutes."]}}